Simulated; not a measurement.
{"formula": "Sr2SnS3F2", "space_group": "Pnma", "property": "an insulator's gap by GW with its levels iterated, and r²SCAN's screening held", "method": {"name": "evGW₀, starting from the crystal as relaxed in r²SCAN", "program": "Our DFT code; VASP 6.6.1", "in_general": "The quasiparticle levels are put back into the Green's function until they reproduce themselves, while the orbitals and the screening stay r²SCAN's. That suits s and p semiconductors, and fails where r²SCAN's bands are poor. Spin–orbit coupling and phonons are left out. On nine simple solids it missed measured gaps, with phonons' effect removed, by 0.1 eV on average and 0.4 at worst. Our DFT code calculates the first step and VASP the further cycles. Our own scripts extrapolate the first step in plane waves and k-points, add the cycles' change, and interpolate onto denser bands."}, "values": {"band_gap_by_evGW₀_in_eV": null, "least_direct_gap_by_evGW₀_in_eV": null}, "structure": {"cell": {"a": 5.967, "b": 18.898, "c": 5.975}, "sites": [["Sr", "8d", 0.2469, 0.073, -0.0024], ["Sn", "4c", 0.343, 0.25, 0.5727], ["S", "4c", 0.2511, 0.25, -0.0238], ["S", "8d", 0.2571, 0.6326, -0.0137], ["F", "8d", 0.0008, 0.4997, 0.2525]], "relaxed_in": "r²SCAN", "starting_structure": "a measured one from the Crystallography Open Database"}, "notes_on_the_results": {"notes": ["evGW₀: no result. GW on this cell needed more memory than we give it.", "Its first step, G₀W₀ from r²SCAN by our DFT code, gives a gap of 3.94 eV without spin–orbit coupling, with a numerical error of about ±0.06 eV. Spin–orbit coupling on Sn can narrow the gap by tenths of an eV or more where its p or d states form a band edge, above all a degenerate one."]}, "run_times": {"this_calculation": ["Our DFT code, G₀W₀@r²SCAN quasiparticle energies with their ground state, 3 runs (32 atoms): from 28 s (4 k-points, 1,662 bands, 100 eV screening cutoff) to 39 s (9 k-points, 1,662 bands, 100 eV screening cutoff) on 16 vCPUs (AMD EPYC), summing to 99 s.", "Our DFT code, G₀W₀@r²SCAN quasiparticle energies with their ground state (32 atoms, 2 k-points, 1,662 bands, 100 eV screening cutoff): 51 s on 4 vCPUs (AMD EPYC).", "Our DFT code, G₀W₀@r²SCAN quasiparticle energies with their ground state, 2 runs (32 atoms, 2 k-points): 42 s (3,391 bands, 165 eV screening cutoff) and 3.8 min (6,562 bands, 260 eV screening cutoff) on 60 vCPUs (AMD EPYC).", "Our DFT code, r²SCAN single point with band energies (32 atoms, 16 k-points, bands at 4 k-points): 23 s on 4 vCPUs (AMD EPYC)."]}}